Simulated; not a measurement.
{"formula": "PdAu15", "space_group": "P-6m2", "property": "Mössbauer parameters", "of": {"nucleus": "197Au"}, "method": {"name": "r²SCAN", "program": "dft", "known_error": "Those of linear gold(I) were 11 to 38% too small, and those of square-planar gold(III) up to 1.9 mm/s off, most of all where the measured one is near zero."}, "notes": ["Spin–orbit coupling is left out, which can move the gradients at and beside Au. In our tests it moved some heavy elements' by next to nothing, and Bi's in Bi₂Se₃ by over half."], "caution": "Some of these results are doubtful; see the notes after them.", "values": {"sites": {"Au1": {"isomer_shift_mm_per_s": null, "quadrupole_splitting_mm_per_s": 0.14}, "Au2": {"isomer_shift_mm_per_s": null, "quadrupole_splitting_mm_per_s": 0.13}, "Au3": {"isomer_shift_mm_per_s": null, "quadrupole_splitting_mm_per_s": -0.34}, "Au4": {"isomer_shift_mm_per_s": null, "quadrupole_splitting_mm_per_s": 0.11}, "Au5": {"isomer_shift_mm_per_s": null, "quadrupole_splitting_mm_per_s": 0.17, "Vzz_1e21_V_per_m2": 1.45, "asymmetry": 0.68, "Vzz_axis": "towards a neighbouring Au"}}}, "structure": {"cell": {"a": 5.758, "c": 9.695}, "sites": [["Pd", "1a", 0, 0, 0], ["Au", "1b", 0, 0, 0.5], ["Au", "2h", "1/3", "2/3", 0.2499], ["Au", "3j", 0.4997, 0.5003, 0], ["Au", "3k", 0.5004, 0.4996, 0.5], ["Au", "6n", 0.8342, 0.1658, 0.247]], "relaxed_in": "r²SCAN", "starting_structure": "a calculated one from the Alexandria database"}, "ground_state": {"method": "r²SCAN", "program": "dft", "energy_above_hull_meV_per_atom": 9, "magnetic_order": "none"}, "notes_on_the_results": {"notes": ["The parameters are for atoms at rest. Velocities are for the γ ray of 77.3 keV. The splitting has the sign of eQVzz, for the ground level's tabulated quadrupole moment Q of +547 mb (Stone, IAEA, INDC(NDS)-0833, 2021). A site's number counts its element's sites in the structure's order.", "At Au1 the isomer shift comes out as −0.76 mm/s.", "At Au1, a coarser mesh of k-points changes the quadrupole splitting by 0.07 mm/s.", "So its gradient, in 10²¹ V/m², isn't given as a value: Vzz = +1.34 along c and η = 0.", "At Au2 the isomer shift comes out as −0.94 mm/s.", "At Au2, a coarser mesh of k-points changes the quadrupole splitting by 0.04 mm/s.", "So its gradient, in 10²¹ V/m², isn't given as a value: Vzz = +1.18 along c and η = 0.", "At Au3 the isomer shift comes out as −0.59 mm/s.", "At Au3, a coarser mesh of k-points changes the quadrupole splitting by 0.12 mm/s.", "So its gradient, in 10²¹ V/m², isn't given as a value: Vzz = −3.06 at right angles to c (towards a neighbouring Pd) and η = 0.53.", "At Au4 the isomer shift comes out as −0.82 mm/s.", "At Au4, a coarser mesh of k-points changes the quadrupole splitting by 0.06 mm/s.", "So its gradient, in 10²¹ V/m², isn't given as a value: Vzz = +0.97 along c and η = 0.37.", "At Au5 the isomer shift comes out as −0.71 mm/s.", "At Au5, a coarser mesh of k-points changes the quadrupole splitting by 0.04 mm/s.", "By Löwdin's projections in the DFT code, Au1's d orbitals hold 9.78 electrons, and dxy + dx²−y² − (dxz + dyz)/2 − dz² is −0.01, with z along the axis of Vzz; Au3's d orbitals hold 9.77 electrons, and dxy + dx²−y² − (dxz + dyz)/2 − dz² is 0.00, with z along the axis of Vzz; Au5's d orbitals hold 9.78 electrons, and dxy + dx²−y² − (dxz + dyz)/2 − dz² is 0.00, with z along the axis of Vzz. These counts move charge from anions to cations, so they compare only between sites with like neighbours, and to about 0.03 electron. A positive imbalance makes Vzz more positive, but uneven p orbitals, which aren't counted, often outweigh it.", "The isomer shift is against a source in Pt, from the density at the nucleus by a straight line that is fitted to the measured shifts of 12 sites. It misses those by nearly a fifth of their range, so the shift isn't given as a value."]}, "run_times": {"this_property": ["r²SCAN single point with electric field gradients (16 atoms, 847 k-points): 3.5 min on 4 vCPUs (Intel Xeon).", "r²SCAN single point with electric field gradients on a coarser k-mesh as a check (16 atoms, 405 k-points): 2.0 min on 4 vCPUs (Intel Xeon).", "r²SCAN single point (16 atoms, 1,008 k-points): 44 s on 16 vCPUs (Intel Xeon).", "Together these used 34 vCPU-minutes."]}}